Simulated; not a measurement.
{"formula": "Ba3MgRu2O9", "space_group": "P6_3/mmc", "property": "band gap", "method": {"name": "HSE06, without phonons or spin–orbit coupling", "program": "dft", "known_error": "In our one test on a magnet of a 4d or 5d metal HSE06's gap was about 2 eV wider than the measured one, and in 44 magnetic insulators of 3d metals it missed by 0.7 eV on average."}, "notes": ["Excitations within a partly filled d shell can absorb light far below this gap.", "The remaining notes are on the crystal's structure and ground state.", "r²SCAN can choose the wrong magnetic order, or give one to a crystal that really has none."], "caution": "The crystal's structure or ground state is in some doubt; see the notes after the results.", "values": {"band_gap_eV": 2.68, "gap_type": "direct", "valence_top_at": "M", "conduction_bottom_at": "M", "least_direct_gap_eV": 2.68}, "structure": {"cell": {"a": 5.773, "c": 14.167}, "sites": [["Ba", "2b", 0, 0, 0.25], ["Ba", "4f", "1/3", "2/3", 0.0905], ["Mg", "2a", 0, 0, 0], ["Ru", "4f", "1/3", "2/3", 0.6536], ["O", "6h", 0.5165, 0.033, 0.25], ["O", "12k", 0.1717, 0.3434, 0.5833]], "relaxed_in": "r²SCAN", "starting_structure": "a calculated one from the Materials Project"}, "ground_state": {"method": "r²SCAN", "program": "dft", "energy_above_hull_meV_per_atom": 0, "band_gap_eV": 1.37, "magnetic_order": "antiferromagnetic"}, "notes_on_the_results": {"notes": ["The remaining notes are on the crystal's structure and ground state.", "Against the structure on which the magnetic orders were first compared, the lowest one's relaxation strains the crystal by up to 1.8% and shifts atoms by up to 0.11 Å.", "The ground state leaves out spin–orbit coupling, which is strong on Ru, and can change or remove the moments, and with them the order and any gap."]}, "run_times": {"this_property": ["HSE06 single point (30 atoms, 32 k-points, spin-polarised): 71 s on 16 vCPUs (AMD EPYC)."]}}